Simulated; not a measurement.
{"series": "Crystals of In with 3 ligands bound by 2 O", "what_changes": "the ligands, or the crystal's form", "about": "These values are gathered from the members' own records, and the series may have further members that aren't given here. A pair of members is compared in the methods that have both. The methods disagree on it if two put it in opposite orders, each by more than any stated margin, and it's otherwise too close to tell if one is within that margin. Signs are counted likewise. A percentage is null where the mean size is within the margin. Agreement between methods doesn't show that they're right.", "quantities": [{"quantity": "the static energy of sublimation, in kJ/mol", "methods_and_checks": ["Plane-wave PAW DFT in VASP 6.6.1, at 520 eV, without spin–orbit coupling. rev-vdW-DF2 relaxed the crystal, with its cell and in its starting symmetry unless a mode at Γ proved clearly unstable, and the free molecule. r²SCAN-D4, r²SCAN+rVV10 and, in all but the dearest crystals, PBE0-D4 are single points on those structures. The compound is taken to stay this crystal and to evaporate whole: melting, other crystal forms, the loss of a ligand and decomposition weren't calculated, so a value doesn't show that it can be sublimed. In a check against measurements, rev-vdW-DF2 met our marks for enthalpies and temperatures, but missed our mark for changes between like compounds. They're mostly halides, carbonyls, cyclopentadienyls and β-diketonates, with no amide or alkoxide. Some vibrations, single points and gases' shapes were redone after its first scores. On 69 measured crystals the enthalpy's mean error was 13% in rev-vdW-DF2, 13% in r²SCAN-D4, 19% in r²SCAN+rVV10 and 11% in PBE0-D4, with biases of +8%, +3%, +17% and +3%. Part of that is the measurements', as two of one compound differ by 13% on average, in the 39 that have several. In rev-vdW-DF2 the change between 92 like pairs was off by 14 kJ/mol (81% of its mean size), with the right sign in 40 of the 53 changes of 10 kJ/mol or more. On 29, the kelvins at which a measured pressure is reached were off by 8%, 12%, 8% and 12%, in that order of methods, and the pressures by a mean 1.0, 1.6, 1.0 and 1.7 powers of ten. For the 16 metal-organics, hypothetical packings included, log10 of the calculated pressure over the measured one averaged +1.2, +1.9, +0.1 and +2.4, and 9 M(acac)3's entropies of sublimation were 12 to 20% too high, which r²SCAN+rVV10's high enthalpies offset. Hypothetical packings were off by 24% in 25 enthalpies and 15% in 6 temperatures, in rev-vdW-DF2. The worst temperature, ZrBr4's, was off by -44%."], "members": [{"member": "In(acac)3 (acac is CC(=O)C=C(C)[O-]) in P2_1/c, hypothetical, packed as its analogue in COD 2016084", "note": "Free In(acac)3 has 2 modes under 15 cm⁻¹ in size. Unless it's only a group's turning, such a mode swings too far in the harmonic model, and each may overstate the pressure two to four times.", "rev-vdW-DF2": 141.3, "r²SCAN-D4": 131.6, "r²SCAN+rVV10": 147.3, "PBE0-D4": 128.2}, {"member": "In(C5H7O3)3 (C5H7O3 is COC(=O)C=C(C)[O-]) in P-1, hypothetical, packed as its analogue in COD 2224525", "rev-vdW-DF2": 142.6, "r²SCAN-D4": 132.5, "r²SCAN+rVV10": 150.1, "PBE0-D4": 129.5}, {"member": "In(C7H9O2)3 (C7H9O2 is CC(=O)C1=C([O-])CCC1) in P2_1/c, hypothetical, packed as its analogue in COD 2234989", "rev-vdW-DF2": 189.7, "r²SCAN-D4": 173.3, "r²SCAN+rVV10": 195.8, "PBE0-D4": 168.2}, {"member": "In(C5H6ClO2)3 (C5H6ClO2 is CC(=O)C(Cl)=C(C)[O-]) in C2/c, hypothetical, packed as its analogue in COD 2235089", "rev-vdW-DF2": 159.1, "r²SCAN-D4": 142.8, "r²SCAN+rVV10": 164.3, "PBE0-D4": 139.6}, {"member": "In(C9H15O2)3 (C9H15O2 is CCCCC(C(C)=O)=C(C)[O-]) in P-1, hypothetical, packed as its analogue in COD 4345632", "rev-vdW-DF2": 195.4, "r²SCAN-D4": 174.1, "r²SCAN+rVV10": 200.2, "PBE0-D4": 165.3}, {"member": "In(C8H13O3)3 (C8H13O3 is CC([O-])=CC(=O)OC(C)(C)C) in P2_1/c, hypothetical, packed as its analogue in COD 2011456", "rev-vdW-DF2": 163.3, "r²SCAN-D4": 143.8, "r²SCAN+rVV10": 167.8, "PBE0-D4": 138.5}, {"member": "In(thd)3 (thd is CC(C)(C)C(=O)C=C([O-])C(C)(C)C) in C2/c, hypothetical, packed as its analogue in COD 4110801", "rev-vdW-DF2": 158.9, "r²SCAN-D4": 139.8, "r²SCAN+rVV10": 163.9, "PBE0-D4": 133.1}, {"member": "In(hfac)3 (hfac is FC(F)(F)C(=O)C=C([O-])C(F)(F)F) in P2_1/c, hypothetical, packed as its analogue in COD 4318157", "rev-vdW-DF2": 122.0, "r²SCAN-D4": 124.7, "r²SCAN+rVV10": 154.6, "PBE0-D4": 106.7}], "agreement": {"margin": 2.0, "all methods": {"on_each_member's_sign": {"agree": 8, "disagree": 0}, "on_each_pair's_order": {"agree": 22, "disagree": 3, "too_close_to_tell": 3}}, "r²SCAN-D4 against rev-vdW-DF2": {"on_each_member's_sign": {"agree": 8, "disagree": 0}, "on_each_pair's_order": {"agree": 24, "disagree": 0, "too_close_to_tell": 4}, "mean_difference": -13.7, "mean_absolute_difference_as_percent_of_the_mean_size": 9.0, "mean_absolute_difference_in_changes_between_members_as_percent_of_their_mean_size": 29.8}, "r²SCAN+rVV10 against rev-vdW-DF2": {"on_each_member's_sign": {"agree": 8, "disagree": 0}, "on_each_pair's_order": {"agree": 24, "disagree": 2, "too_close_to_tell": 2}, "mean_difference": 8.96, "mean_absolute_difference_as_percent_of_the_mean_size": 5.6, "mean_absolute_difference_in_changes_between_members_as_percent_of_their_mean_size": 26.2}, "PBE0-D4 against rev-vdW-DF2": {"on_each_member's_sign": {"agree": 8, "disagree": 0}, "on_each_pair's_order": {"agree": 24, "disagree": 1, "too_close_to_tell": 3}, "mean_difference": -20.4, "mean_absolute_difference_as_percent_of_the_mean_size": 12.8, "mean_absolute_difference_in_changes_between_members_as_percent_of_their_mean_size": 26.0}}}]}